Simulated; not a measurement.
{"formula": "NiCu8Au2", "space_group": "C2/m", "property": "orbital make-up of the electronic states", "method": {"name": "r²SCAN, with Löwdin's projections of the states", "program": "our DFT code", "known_error": "In our tests on 61 crystals, our DFT code and VASP agreed within 0.05 eV on a centre and 1 point on a share nine times in ten, but another choice of orbitals often changes a share by 10 to 60% of itself, and typically moves a centre by 0.1 eV, or by 0.3 for an early metal's d and 0.7 for a metal's p."}, "notes": ["Our DFT code projects the states on free atoms' orbitals, made orthogonal by Löwdin's method, and our own script averages over energy, so counts and shares are approximate.", "A shell's centre is the mean energy of the middle 80% of its filled states, over all its element's atoms, and its marks are the means around their 10% and 90% points. Its count includes its share of the bonds, so a formally empty shell has one too.", "Energies are from the Fermi level, and states are counted down to −12 eV. A shell may have gaps between its marks, so its centre is a mean and needn't be a level. Weight in a distant band can pull a mark far out, and the centre too.", "Densities of states are of both spins, and are converged to about 5%, except beside narrow peaks and in dips. Those at the Fermi level are averaged over about 0.1 eV, so beside a steep edge they take in its tail.", "These states are calculated without spin–orbit coupling, which would split Au 5d."], "caution": "Some of these results are doubtful; see the notes after them.", "structure": {"cell": {"a": 13.313, "b": 3.689, "c": 5.851, "beta": 106.28}, "sites": [["Ni", "2a", 0, 0, 0], ["Cu", "4i", 0.0834, 0, 0.4435], ["Cu", "4i", 0.1703, 0, 0.9055], ["Cu", "4i", 0.3712, 0, 0.8335], ["Cu", "4i", 0.4609, 0, 0.2703], ["Au", "4i", 0.276, 0, 0.3486]], "relaxed_in": "r²SCAN", "starting_structure": "a calculated one from the Alexandria database"}, "values": {"filled_shells": {"Ni 3d": {"electrons_per_atom": 9.0, "centre_eV": -1.33, "lower_mark_eV": -3.5, "upper_mark_eV": -0.5}, "Cu 3d": {"electrons_per_atom": 9.8, "centre_eV": -2.84, "lower_mark_eV": -4.4, "upper_mark_eV": -1.6}, "Au 5d": {"electrons_per_atom": 9.7, "centre_eV": -5.09, "lower_mark_eV": -6.6, "upper_mark_eV": -2.3}}, "states_at_the_fermi_level_per_eV_per_atom": 0.34, "mean_states_per_eV_per_atom_in_ranges_from_the_fermi_level": {"−1.5 to 0 eV": 0.82, "−0.3 to 0 eV": 0.37, "0 to 0.3 eV": 0.33, "0 to 1.5 eV": 0.29}, "shares_at_the_fermi_level_percent": {"Cu 3d": 23, "Ni 3d": 22, "Au 5d": 4, "the rest": 51}, "states_at_the_fermi_level_per_eV_per_atom_of_its_element": {"Ni 3d": 0.83, "Cu 3d": 0.11, "Au 5d": 0.078}}, "ground_state": {"method": "r²SCAN", "program": "our DFT code", "energy_above_hull_meV_per_atom": 38, "magnetic_order": "none"}, "notes_on_the_results": {"notes": ["Within 1.5 eV of the Fermi level the density of states, per eV and atom and averaged over about 0.1 eV, is highest (1.60) at −0.90 eV. It stays above half of that from −1.33 to −0.63 eV. Within 1.5 eV of the Fermi level it is lowest (0.26) at +0.95 eV.", "The rest of the states lies in shells that aren't named, such as most elements' outer s, or in no orbital, as between the atoms. At the Fermi level it is so large that the named shells are a poor description. Most metals' empty p shells aren't projected on, so their neighbours' counts and shares take in part of that weight."]}, "run_times": {"this_property": ["Our DFT code, r²SCAN single point with density of states (11 atoms, 700 k-points, 4,332-point k-mesh for the density of states): 90 s on 16 vCPUs (AMD EPYC)."]}}